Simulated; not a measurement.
{"material": "amorphous Ti₈₈Sc₁₂ oxide", "nominal_atomic_percent": {"O": 65.99, "Sc": 4.08, "Ti": 29.93}, "how_its_cells_were_made": "The learned potential PET-MAD-S 1.6 cooled 6 melts of about 100 atoms (starting temperature 2800 to 3200 K) at 62 to 71 K/ps, with its pressure corrected to DFT's, to 45% of their starting temperature, and then to 300 K in a few ps. VASP, in r²SCAN+rVV10 without spin, then relaxed each glass's atoms and volume at 0 K. Springs kept the hot anions from pairing. So fast a quench leaves more disorder than a real glass has, and the composition may really crystallise or unmix.", "cell": "Number 4 of 6. One cell's values scatter about the glass's.", "atoms_in_the_cell": {"O": 66, "Sc": 4, "Ti": 30}, "structure": {"method": "A learned potential's quench, last relaxed in r²SCAN+rVV10 by our DFT code.", "cubic_cell_side_angstrom": 10.475, "positions_angstrom": {"O": [[3.83, 0.13, 5.27], [8.74, 5.94, 6.41], [4.96, 9.24, 2.72], [6.23, 8.72, 0.55], [2.58, 7.6, 2.25], [10.34, 10.15, 8.71], [7.79, 4.01, 4.82], [3.08, 3.22, 10.43], [5.16, 3.15, 8.64], [5.97, 3.72, 0.46], [7.55, 2.86, 2.43], [7.84, 5.69, 2.1], [7.51, 8.41, 2.7], [4.41, 7.78, 5.0], [1.07, 7.77, 9.41], [10.17, 5.2, 3.84], [2.05, 2.4, 4.52], [0.11, 9.81, 3.97], [0.95, 9.37, 0.88], [0.19, 7.84, 6.84], [6.75, 6.42, 4.67], [4.11, 1.13, 7.66], [4.97, 1.28, 0.34], [0.63, 3.66, 9.74], [1.28, 7.33, 4.37], [5.65, 9.25, 7.44], [4.35, 2.74, 5.65], [6.35, 6.07, 10.42], [2.41, 10.27, 3.04], [2.25, 0.94, 9.91], [0.34, 1.54, 2.37], [4.96, 3.99, 2.73], [6.98, 3.59, 7.12], [10.37, 7.53, 2.22], [2.36, 5.33, 8.69], [6.9, 9.22, 5.05], [6.94, 1.3, 6.14], [8.43, 0.18, 2.83], [3.01, 7.22, 7.02], [8.24, 4.01, 9.57], [5.0, 5.33, 6.19], [9.66, 3.74, 1.54], [8.18, 8.38, 7.95], [3.8, 1.91, 2.56], [6.88, 5.93, 8.01], [9.79, 1.43, 0.11], [0.79, 5.84, 0.66], [1.16, 0.66, 6.0], [7.49, 0.84, 0.7], [9.49, 2.01, 4.58], [10.23, 5.62, 8.54], [5.96, 0.91, 2.94], [1.07, 5.38, 6.43], [3.51, 8.95, 10.05], [1.98, 3.96, 2.08], [8.87, 6.6, 10.25], [9.11, 10.06, 6.08], [2.94, 5.21, 4.12], [2.06, 2.85, 7.45], [3.76, 5.87, 0.65], [9.13, 7.68, 4.58], [2.15, 9.55, 7.71], [8.77, 8.92, 0.35], [7.66, 0.49, 8.47], [9.72, 3.07, 7.08], [5.57, 6.83, 2.31]], "Sc": [[1.36, 5.92, 2.76], [1.21, 2.19, 0.65], [4.24, 8.01, 1.16], [3.89, 9.11, 6.68]], "Ti": [[3.63, 6.21, 5.56], [3.94, 1.87, 9.52], [6.8, 10.02, 1.9], [6.56, 4.39, 9.19], [10.37, 7.84, 0.47], [9.72, 4.76, 10.43], [5.34, 5.27, 1.38], [8.59, 6.66, 8.11], [7.41, 7.34, 0.94], [8.89, 1.69, 1.8], [3.12, 3.5, 3.39], [8.58, 4.43, 3.02], [8.71, 9.35, 4.29], [0.64, 4.01, 7.7], [5.61, 2.38, 1.82], [2.77, 1.72, 6.25], [4.12, 0.27, 3.49], [10.36, 6.52, 5.22], [1.96, 9.59, 9.6], [6.04, 7.88, 3.99], [8.34, 2.59, 5.93], [0.27, 9.76, 7.0], [1.42, 6.81, 7.87], [2.32, 4.9, 10.39], [7.27, 9.78, 7.04], [6.95, 5.29, 6.1], [8.78, 0.07, 9.78], [5.51, 2.28, 6.92], [1.31, 8.82, 2.77], [0.56, 1.17, 4.16]]}}, "density": {"method": "The volume that VASP's r²SCAN+rVV10 gave after the learned potential's quench.", "known_error": "It was 4% from the measured density (root mean square) in 45 oxide glasses and dense films.", "g_per_cm3": 3.86}, "thermal_conductivity": {"method": "Calculated by the harmonic theory of Allen and Feldman, in r²SCAN+rVV10 without spin, by our plane-wave PAW DFT code. That relaxed the cell's atoms again at its volume, to 0.003 eV/Å, and found its force constants by perturbation theory, at 500 eV and Γ. They were interpolated to 4×4×4 wavevectors, with the long-ranged forces of the Born charges. A mode's diffusivity sums its couplings to the others by the heat flux, and we gave that sum's delta function a Gaussian's standard deviation of 1.3 meV, which is four spacings of the lower half of the modes. The modes have Bose–Einstein statistics, and the structure is frozen at every temperature. Anharmonicity, the long free paths of sound waves, any electrons' heat and a film's interfaces are left out.", "known_error": "It usually reads low, and it failed its check on films. For about 55 bulk oxide glasses at room temperature, it gave a median 0.8 of the measured value, and 0.65 to 1.1 for eight in ten. About a quarter of those were measured as diffusivities, which we multiplied by our own heat capacities. For 19 oxide and nitride films the median was 0.8 too, but that range was 0.5 to 1.6, and it predicted the changes between one laboratory's films no better than assuming none. In–Zn and In–Ga–Zn oxides read 0.45 to 0.75, and no oxide of Hf or Zr could be checked. Other temperatures are nearly unchecked, and the cold values can be much lower still, as Si₃N₄'s was at 100 K.", "at_300_k_w_per_m_k": 1.17, "along_x_y_and_z_at_300_k_w_per_m_k": [1.2, 1.2, 1.12], "by_temperature_w_per_m_k": {"100 K": 0.51, "150 K": 0.76, "200 K": 0.945, "250 K": 1.08, "300 K": 1.17, "400 K": 1.29, "500 K": 1.36, "600 K": 1.4}}, "dielectric_response": {"method": "Perturbation theory in r²SCAN+rVV10 by our DFT code, on a shifted 2×2×2 mesh, with the ions' part from the harmonic modes at Γ. One soft mode can dominate that part in a cell.", "known_error": "These weren't themselves checked against measurements. In 356 oxide cells both constants were a median 2% above those of a method in VASP, whose static constant erred by about 25% against measured oxides. That one was 1.6 to 1.8 times too high for five of nine films with much La or Zr, and only 0.4 to 0.6 of the four highest measured constants, those of Nb₂O₅, SrTa₂O₆, LaLuO₃ and a bismuth borate.", "electronic_dielectric_constant": 5.33, "static_dielectric_constant": 26.1, "mean_born_charges_e": {"O": -2.62, "Sc": 4.12, "Ti": 5.21}}, "run_times": ["r²SCAN+rVV10 relaxation, perturbation theory with a field and Allen–Feldman sums in our DFT code (100 atoms): 475 s on 16 vCPUs (AMD EPYC)."]}